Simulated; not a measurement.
{"formula": "La2Ir2Si", "space_group": "C2/c", "property": "Bader charges", "method": {"name": "r²SCAN, with Bader's analysis of the density", "program": "our DFT code", "known_error": "In our tests on over 100 crystals, our DFT code's and VASP's mean charges of an element differed by 0.01 e in the median, and by about 0.3 e at most, in perchlorates, where our DFT code's match a calculation with all the electrons."}, "notes": ["A Bader charge is not an oxidation state: in a salt it's usually smaller, and in an alloy it also counts how the atoms share the space.", "Our own script averages the atoms' charges, and gives any maximum of the density on a bond between two like atoms of a non-metal or metalloid to those atoms.", "Electrons between the atoms, as in an electride, count as an atom's unless the density has a maximum there.", "The values leave out spin–orbit coupling."], "values": {"mean_charges_e": {"La": 1.41, "Ir": -1.52, "Si": 0.21}, "mean_basin_volumes_Å3": {"La": 21.5, "Ir": 24.3, "Si": 17.1}}, "structure": {"cell": {"a": 9.921, "b": 5.814, "c": 7.757, "beta": 103.7}, "sites": [["La", "8f", 0.1515, 0.1359, 0.1487], ["Ir", "8f", 0.1245, 0.3642, 0.5092], ["Si", "4e", 0, 0.598, 0.25]], "relaxed_in": "r²SCAN", "starting_structure": "a calculated one from the Alexandria database"}, "ground_state": {"method": "r²SCAN", "program": "our DFT code", "energy_above_hull_meV_per_atom": 56, "magnetic_order": "none"}, "run_times": {"this_property": ["Our DFT code, r²SCAN single point with Bader charges (10 atoms, 405 k-points): 9 s on 16 vCPUs (AMD EPYC)."]}}